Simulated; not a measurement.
{"material": "amorphous Ti₀.₇Si₀.₃O₂ on monolayer WS₂", "family": "amorphous insulators on monolayer channels", "design": {"channel": "WS2", "host": "Ti", "guest": "Si", "share": 0.3, "nitrogen": 0}, "what": "one periodic stack of amorphous Ti₀.₇Si₀.₃O₂ and monolayer WS₂, with two interfaces", "formula": "Ti28W12H8O84S24Si12", "method": "A stack is periodic, with one perfect trigonal prismatic sheet of 12 formula units between the two faces of a film of the insulator. The film was melted and quenched alone by the learned potential PET-MAD, with every mass set to 25 u, and four hydrogens on each face, which extra anions balance (two H₂O in an oxide). Restraints kept it within 21 Å, the anions apart, and each hydrogen on an anion near its face. That potential, with D3's dispersion, laid the sheet on the film and set the stack's height. Then r²SCAN+rVV10 relaxed its atoms for up to about eight steps at Γ, and r²SCAN at one other k-point lined up the sheet and the film's middle by the potentials at their atoms. The insulator's edges are medians over 6 cells of the glass alone, which PET-MAD quenched and r²SCAN relaxed. They are from PBE0 with 1/ε∞ of exact exchange, in one snapshot of PET-MAD's zero-point and 300 K vibrations. The sheet is cut from the 2H crystal, as r²SCAN+rVV10 relaxes that. Its edges are the free sheet's in HSE06, each moved as spin–orbit coupling moves r²SCAN's. The code is our DFT code, but for the crystal, the spin–orbit shifts and the glass's ε∞, which are VASP's.", "check_against_measurements": {"summary": "This method failed its check, against 20 barriers for holes by photoemission on MoS₂ and WS₂ of one or more layers. A change of insulator was 1.31 eV off (root mean square), where 0.5 was allowed and predicting no change gives 1.28. The values were 1.0 eV off, and the worst, one each of TiO₂ and ZnO, 2.5 eV. Three changes of channel on silica were 0.95 eV off, against 0.57. Six conduction edges by internal photoemission were from 0.4 eV too low to 1.4 eV too high. These figures are from before hydrogen was tethered to the anions in the melt. The channel's gap, which the barrier for electrons subtracts, is unchecked, as are the density, the permittivity and the bonds.", "properties": {}}, "caveats": ["The barriers rest on the dipoles of the film's faces, which the potential and the assumed amount of hydrogen set, and the standard errors leave that out. The potential feels no long-range field, and nothing keeps a film unpolarised. So a stack's barriers are for the film's middle, between faces whose own can differ by 2 eV. An insulator that is grown on a sheet may meet it quite differently, and its screening of the sheet's gap isn't included.", "A stack has a gap if r²SCAN gives it over 0.3 eV at its one k-point. The others are averaged in, and the mean is unsound if they are the majority.", "By our own rule, a cell is partly crystallised if its cations' strongest Bragg peak is over half a perfect crystal's. Glassy ones have 0.15 to 0.4 of it, and some lie between.", "The hybrid's gaps of these glasses can miss those of real films by about 2 eV either way. Silica's is 9.9 eV against a measured 8.9 (Afanas'ev and Stesmans, 2000).", "The quick quench leaves defects in some films, such as molecules of water, or silicon with under four anions."], "this_stack": {"electron_barrier_ev": 0.396, "hole_barrier_ev": 3.416, "r2scan_gap_at_one_k_point_ev": 1.39}, "mean_of_all_stacks": {"electron_barrier_ev": 0.587, "hole_barrier_ev": 3.224, "percent_with_a_gap": 100.0}, "partly_crystallised": false, "strongest_bragg_peak_of_the_cations": 0.218, "closest_pair_across_without_hydrogen": {"atoms": "S–O", "angstrom": 2.9}, "hydrogens_on_no_anion": 0, "oxygens_with_two_or_more_hydrogens": 0, "silicons_with_under_four_anions": 0, "quench_ps": 14.1, "structure_from_learned_potential": {"lattice_angstrom": [[10.97, 0.0, 0.0], [-5.485, 9.5, 0.0], [0.0, 0.0, 26.412]], "sites_fractional": [["W", 0.176, 0.6585, 0.057], ["S", 0.8429, 0.3255, 0.9976], ["S", 0.8423, 0.3256, 0.1155], ["W", 0.3426, 0.9912, 0.0572], ["S", 0.0095, 0.6583, 0.9977], ["S", 0.0093, 0.6586, 0.1162], ["W", 0.1773, 0.1579, 0.0573], ["S", 0.8422, 0.8241, 0.9977], ["S", 0.8431, 0.8263, 0.116], ["W", 0.3428, 0.4921, 0.0578], ["S", 0.0109, 0.1593, 0.9979], ["S", 0.009, 0.1574, 0.1146], ["W", 0.5092, 0.8251, 0.057], ["S", 0.1772, 0.4916, 0.9981], ["S", 0.1748, 0.4914, 0.1164], ["W", 0.5104, 0.3255, 0.0583], ["S", 0.1766, 0.9922, 0.9979], ["S", 0.176, 0.9915, 0.1163], ["W", 0.6762, 0.6584, 0.0574], ["S", 0.3446, 0.3255, 0.0], ["S", 0.3421, 0.3253, 0.1171], ["W", 0.842, 0.9909, 0.0564], ["S", 0.509, 0.6574, 0.9982], ["S", 0.51, 0.6595, 0.1166], ["W", 0.6761, 0.1588, 0.0568], ["S", 0.3427, 0.8249, 0.9977], ["S", 0.3428, 0.8251, 0.1163], ["W", 0.8427, 0.4924, 0.057], ["S", 0.5093, 0.1595, 0.9983], ["S", 0.51, 0.1578, 0.1165], ["W", 0.0097, 0.8248, 0.0569], ["S", 0.6751, 0.4917, 0.9983], ["S", 0.6774, 0.4933, 0.1169], ["W", 0.0094, 0.3261, 0.0568], ["S", 0.6757, 0.9918, 0.9976], ["S", 0.6772, 0.9929, 0.1157], ["Si", 0.3219, 0.6565, 0.5827], ["O", 0.6091, 0.6079, 0.5807], ["O", 0.6707, 0.3331, 0.5783], ["Ti", 0.0521, 0.6732, 0.6044], ["Ti", 0.2745, 0.7109, 0.8281], ["O", 0.2623, 0.3243, 0.4386], ["Ti", 0.2546, 0.4267, 0.844], ["Si", 0.2641, 0.8069, 0.704], ["O", 0.9502, 0.2629, 0.2118], ["O", 0.7549, 0.0596, 0.3827], ["Ti", 0.5809, 0.7999, 0.5005], ["O", 0.8782, 0.2519, 0.7039], ["Ti", 0.8393, 0.6216, 0.7475], ["O", 0.2006, 0.0788, 0.4288], ["O", 0.5028, 0.6196, 0.4564], ["O", 0.9075, 0.8115, 0.7227], ["Ti", 0.3796, 0.227, 0.4025], ["O", 0.6544, 0.0342, 0.7407], ["O", 0.5381, 0.3746, 0.4267], ["O", 0.7287, 0.2993, 0.378], ["O", 0.5669, 0.5527, 0.3524], ["O", 0.8663, 0.9047, 0.3459], ["O", 0.3005, 0.3648, 0.9007], ["O", 0.7471, 0.5943, 0.6754], ["O", 0.1645, 0.5089, 0.4547], ["O", 0.6373, 0.6978, 0.846], ["O", 0.3404, 0.7119, 0.7056], ["O", 0.6064, 0.7424, 0.6662], ["O", 0.2395, 0.89, 0.4824], ["O", 0.795, 0.1544, 0.5371], ["O", 0.7478, 0.6702, 0.2375], ["O", 0.7339, 0.1031, 0.8528], ["O", 0.8761, 0.6, 0.5654], ["O", 0.349, 0.5444, 0.6128], ["O", 0.6685, 0.5325, 0.7774], ["Si", 0.0022, 0.4566, 0.44], ["Ti", 0.2577, 0.9218, 0.4157], ["O", 0.3825, 0.1963, 0.725], ["O", 0.2961, 0.5456, 0.35], ["Ti", 0.109, 0.8543, 0.808], ["O", 0.4214, 0.0854, 0.3981], ["O", 0.2367, 0.5489, 0.7826], ["O", 0.6333, 0.0852, 0.6221], ["O", 0.0241, 0.1234, 0.4893], ["Ti", 0.5039, 0.5592, 0.6413], ["O", 0.1501, 0.2111, 0.7303], ["O", 0.2495, 0.5818, 0.8744], ["Ti", 0.5003, 0.1317, 0.7255], ["Si", 0.948, 0.4204, 0.6955], ["O", 0.2112, 0.802, 0.763], ["O", 0.4995, 0.3905, 0.6497], ["Ti", 0.725, 0.1782, 0.4254], ["O", 0.1602, 0.8438, 0.575], ["O", 0.9301, 0.5113, 0.4795], ["O", 0.1259, 0.7406, 0.6683], ["O", 0.3033, 0.7887, 0.3949], ["O", 0.4645, 0.8309, 0.825], ["Ti", 0.692, 0.4162, 0.6462], ["Ti", 0.8258, 0.4268, 0.3285], ["O", 0.4165, 0.463, 0.8124], ["Ti", 0.3789, 0.4511, 0.3229], ["O", 0.7748, 0.832, 0.5054], ["Ti", 0.7764, 0.6995, 0.5527], ["Ti", 0.201, 0.6386, 0.3566], ["Si", 0.2628, 0.5473, 0.722], ["O", 0.8986, 0.466, 0.6437], ["O", 0.342, 0.2765, 0.3423], ["O", 0.672, 0.2549, 0.4864], ["Ti", 0.766, 0.44, 0.5151], ["O", 0.239, 0.0955, 0.5389], ["O", 0.4713, 0.4865, 0.264], ["Ti", 0.5946, 0.0128, 0.8076], ["O", 0.3621, 0.481, 0.7055], ["O", 0.1696, 0.3547, 0.2729], ["O", 0.3883, 0.9653, 0.6923], ["O", 0.095, 0.8398, 0.3753], ["Ti", 0.9124, 0.7732, 0.3647], ["O", 0.2434, 0.3748, 0.5342], ["Ti", 0.5979, 0.9079, 0.6297], ["Si", 0.0657, 0.1368, 0.782], ["O", 0.8774, 0.8166, 0.607], ["Si", 0.2717, 0.9663, 0.5373], ["Ti", 0.6274, 0.1516, 0.5576], ["O", 0.8037, 0.6916, 0.4181], ["O", 0.6029, 0.452, 0.8737], ["O", 0.8991, 0.0686, 0.7664], ["O", 0.0108, 0.5223, 0.3831], ["O", 0.9792, 0.0936, 0.5841], ["O", 0.2301, 0.2245, 0.6293], ["O", 0.4397, 0.0353, 0.5474], ["O", 0.6915, 0.5444, 0.4965], ["Ti", 0.6185, 0.5624, 0.4267], ["Ti", 0.8071, 0.807, 0.6694], ["O", 0.028, 0.1515, 0.3888], ["Ti", 0.8597, 0.0369, 0.5333], ["O", 0.9393, 0.7072, 0.8066], ["O", 0.3837, 0.6724, 0.5249], ["O", 0.9424, 0.3858, 0.2935], ["Si", 0.8868, 0.0595, 0.3555], ["Si", 0.5825, 0.5382, 0.8265], ["O", 0.6096, 0.9466, 0.4699], ["O", 0.1949, 0.8101, 0.8576], ["O", 0.1139, 0.4701, 0.6931], ["Si", 0.118, 0.1663, 0.4385], ["O", 0.1042, 0.0207, 0.8033], ["O", 0.9096, 0.2857, 0.4391], ["Ti", 0.6548, 0.5393, 0.2865], ["O", 0.8428, 0.6127, 0.3247], ["O", 0.9088, 0.4999, 0.7396], ["O", 0.6582, 0.8938, 0.5679], ["O", 0.679, 0.3872, 0.2854], ["O", 0.5045, 0.1075, 0.7952], ["Si", 0.9937, 0.2829, 0.2709], ["O", 0.0996, 0.2595, 0.8234], ["O", 0.6473, 0.2864, 0.6927], ["O", 0.7972, 0.9855, 0.6726], ["O", 0.1838, 0.693, 0.2938], ["Ti", 0.1658, 0.196, 0.5657], ["Ti", 0.3038, 0.4876, 0.4812], ["O", 0.412, 0.8065, 0.6109], ["Si", 0.8162, 0.0905, 0.7194], ["Ti", 0.3061, 0.2852, 0.6911], ["O", 0.9212, 0.1358, 0.3005], ["O", 0.1539, 0.5976, 0.5814], ["H", 0.2101, 0.3984, 0.2408], ["H", 0.1729, 0.7728, 0.2866], ["H", 0.9622, 0.1959, 0.1919], ["H", 0.695, 0.6942, 0.2146], ["H", 0.8327, 0.1333, 0.8506], ["H", 0.6486, 0.3995, 0.8653], ["H", 0.5762, 0.7363, 0.8399], ["H", 0.3852, 0.3583, 0.9013]]}, "structure_after_r2scan": {"lattice_angstrom": [[10.97, 0.0, 0.0], [-5.485, 9.5, 0.0], [0.0, 0.0, 26.412]], "sites_fractional": [["W", 0.1714, 0.6019, 0.0525], ["S", 0.8385, 0.269, 0.9927], ["S", 0.8369, 0.2687, 0.1112], ["W", 0.338, 0.9352, 0.0527], ["S", 0.0052, 0.6023, 0.9929], ["S", 0.0046, 0.6018, 0.1119], ["W", 0.1716, 0.1015, 0.0531], ["S", 0.8381, 0.7683, 0.9929], ["S", 0.8379, 0.7687, 0.1117], ["W", 0.3382, 0.4352, 0.0527], ["S", 0.0056, 0.1024, 0.9932], ["S", 0.0038, 0.1016, 0.1118], ["W", 0.5048, 0.7686, 0.0524], ["S", 0.1717, 0.4354, 0.9933], ["S", 0.1716, 0.4356, 0.112], ["W", 0.5053, 0.2684, 0.0533], ["S", 0.1716, 0.9357, 0.9933], ["S", 0.1713, 0.9345, 0.1122], ["W", 0.6714, 0.6019, 0.0525], ["S", 0.3389, 0.2675, 0.9944], ["S", 0.3383, 0.2687, 0.1126], ["W", 0.8378, 0.9349, 0.0522], ["S", 0.5044, 0.6015, 0.9931], ["S", 0.5052, 0.6024, 0.112], ["W", 0.6714, 0.1018, 0.052], ["S", 0.338, 0.7687, 0.9931], ["S", 0.3383, 0.7685, 0.1119], ["W", 0.8383, 0.4356, 0.0523], ["S", 0.5043, 0.1021, 0.9931], ["S", 0.5054, 0.1012, 0.1121], ["W", 0.0048, 0.7685, 0.0525], ["S", 0.6708, 0.4347, 0.9933], ["S", 0.6725, 0.436, 0.1122], ["W", 0.0048, 0.2692, 0.0525], ["S", 0.6713, 0.9348, 0.9927], ["S", 0.6715, 0.9354, 0.1117], ["Si", 0.3234, 0.6771, 0.5826], ["O", 0.6072, 0.6259, 0.5803], ["O", 0.6698, 0.3482, 0.5791], ["Ti", 0.0504, 0.6887, 0.6056], ["Ti", 0.2733, 0.7279, 0.8314], ["O", 0.2619, 0.3393, 0.44], ["Ti", 0.256, 0.445, 0.8457], ["Si", 0.2605, 0.8287, 0.7053], ["O", 0.9736, 0.2699, 0.2114], ["O", 0.7605, 0.0697, 0.3834], ["Ti", 0.5848, 0.8212, 0.5005], ["O", 0.8777, 0.269, 0.7033], ["Ti", 0.8407, 0.6414, 0.7477], ["O", 0.2074, 0.094, 0.4333], ["O", 0.5055, 0.6357, 0.457], ["O", 0.9057, 0.8327, 0.7237], ["Ti", 0.383, 0.2363, 0.4044], ["O", 0.6521, 0.0542, 0.7418], ["O", 0.5392, 0.3854, 0.4286], ["O", 0.732, 0.3055, 0.3801], ["O", 0.5682, 0.561, 0.3536], ["O", 0.8671, 0.9134, 0.3435], ["O", 0.3107, 0.3827, 0.8992], ["O", 0.7579, 0.6174, 0.6744], ["O", 0.1636, 0.5227, 0.4592], ["O", 0.6386, 0.7162, 0.8443], ["O", 0.3385, 0.7351, 0.7069], ["O", 0.6052, 0.7576, 0.667], ["O", 0.2366, 0.9015, 0.4853], ["O", 0.8008, 0.1734, 0.5402], ["O", 0.7568, 0.6827, 0.2444], ["O", 0.7277, 0.1215, 0.8552], ["O", 0.8752, 0.6161, 0.5659], ["O", 0.3456, 0.5618, 0.6128], ["O", 0.6656, 0.5531, 0.7743], ["Si", 0.0019, 0.4652, 0.4416], ["Ti", 0.2551, 0.9305, 0.4184], ["O", 0.389, 0.2254, 0.7281], ["O", 0.3025, 0.5546, 0.3562], ["Ti", 0.1066, 0.8732, 0.8101], ["O", 0.4184, 0.0911, 0.3984], ["O", 0.2343, 0.5716, 0.7839], ["O", 0.6329, 0.1029, 0.6232], ["O", 0.0291, 0.1389, 0.4928], ["Ti", 0.5012, 0.578, 0.6411], ["O", 0.1487, 0.2285, 0.7323], ["O", 0.2513, 0.5988, 0.8765], ["Ti", 0.4996, 0.1514, 0.7267], ["Si", 0.9479, 0.4381, 0.6958], ["O", 0.2077, 0.8265, 0.7637], ["O", 0.506, 0.4153, 0.6521], ["Ti", 0.7287, 0.1831, 0.4275], ["O", 0.1584, 0.8635, 0.578], ["O", 0.9262, 0.5236, 0.4782], ["O", 0.1216, 0.7568, 0.6697], ["O", 0.3007, 0.7956, 0.3987], ["O", 0.4636, 0.8496, 0.8264], ["Ti", 0.6924, 0.434, 0.6467], ["Ti", 0.8264, 0.4298, 0.3291], ["O", 0.4141, 0.4855, 0.8095], ["Ti", 0.377, 0.4581, 0.3242], ["O", 0.775, 0.8505, 0.506], ["Ti", 0.7763, 0.7163, 0.5531], ["Ti", 0.2051, 0.6472, 0.3591], ["Si", 0.262, 0.5704, 0.7236], ["O", 0.9001, 0.4828, 0.6434], ["O", 0.3421, 0.2856, 0.3446], ["O", 0.6744, 0.2683, 0.4885], ["Ti", 0.7655, 0.4543, 0.5157], ["O", 0.2423, 0.1137, 0.5411], ["O", 0.474, 0.4915, 0.2658], ["Ti", 0.5924, 0.0308, 0.8093], ["O", 0.3606, 0.5034, 0.7061], ["O", 0.1823, 0.3732, 0.2759], ["O", 0.3824, 0.9881, 0.6926], ["O", 0.0913, 0.8506, 0.3792], ["Ti", 0.9101, 0.7815, 0.3652], ["O", 0.2508, 0.3935, 0.5357], ["Ti", 0.5996, 0.9277, 0.6304], ["Si", 0.0624, 0.1557, 0.7843], ["O", 0.8747, 0.8376, 0.6056], ["Si", 0.2711, 0.9819, 0.5397], ["Ti", 0.6284, 0.1675, 0.5576], ["O", 0.8012, 0.7135, 0.4195], ["O", 0.6008, 0.4684, 0.87], ["O", 0.8967, 0.0878, 0.7674], ["O", 0.0146, 0.5258, 0.3838], ["O", 0.9845, 0.1167, 0.5876], ["O", 0.2374, 0.2478, 0.6313], ["O", 0.4396, 0.0492, 0.5485], ["O", 0.6917, 0.5593, 0.4968], ["Ti", 0.6186, 0.5756, 0.4273], ["Ti", 0.8061, 0.8225, 0.6698], ["O", 0.0293, 0.1529, 0.3916], ["Ti", 0.8641, 0.055, 0.5368], ["O", 0.9375, 0.7244, 0.8071], ["O", 0.389, 0.6931, 0.5254], ["O", 0.9498, 0.3985, 0.2919], ["Si", 0.8921, 0.0689, 0.3559], ["Si", 0.5796, 0.5568, 0.8241], ["O", 0.6169, 0.9724, 0.4703], ["O", 0.192, 0.8264, 0.859], ["O", 0.1142, 0.489, 0.694], ["Si", 0.1216, 0.1792, 0.4416], ["O", 0.0997, 0.0391, 0.8056], ["O", 0.9132, 0.294, 0.4425], ["Ti", 0.6534, 0.5432, 0.289], ["O", 0.8403, 0.6113, 0.3308], ["O", 0.9071, 0.5166, 0.7396], ["O", 0.6579, 0.9133, 0.568], ["O", 0.6796, 0.3909, 0.2872], ["O", 0.5018, 0.1251, 0.796], ["Si", 0.0046, 0.2964, 0.2712], ["O", 0.097, 0.2797, 0.8249], ["O", 0.6478, 0.3043, 0.6933], ["O", 0.7926, 0.0013, 0.6739], ["O", 0.1955, 0.7054, 0.2965], ["Ti", 0.1705, 0.2156, 0.5681], ["Ti", 0.3069, 0.5026, 0.4819], ["O", 0.4131, 0.8255, 0.6118], ["Si", 0.8134, 0.1084, 0.7203], ["Ti", 0.3059, 0.3077, 0.6945], ["O", 0.9315, 0.1519, 0.3024], ["O", 0.1554, 0.6194, 0.5805], ["H", 0.2226, 0.3918, 0.2423], ["H", 0.2145, 0.7955, 0.284], ["H", 0.9669, 0.1878, 0.1954], ["H", 0.7153, 0.7134, 0.2188], ["H", 0.8285, 0.1621, 0.8569], ["H", 0.6027, 0.3848, 0.8602], ["H", 0.5754, 0.7536, 0.8432], ["H", 0.4005, 0.3851, 0.8994]]}, "definitions": "The barrier for holes is the channel's valence edge less the insulator's, and that for electrons is the insulator's conduction edge less the channel's. By our own rule, the glass's valence edge passes over one filled level for every 20 anions, which in oxides usually puts it 0.2 to 0.7 eV under the highest, and with nitrogen can put it further. Its conduction edge passes over up to as many empty levels that are spread over fewer than ten atoms.", "run_times": ["r²SCAN and HSE06 on the channel in our DFT code, 2 runs (3 to 12 atoms): 22 to 28 s each on 16 vCPUs (AMD EPYC, Intel Xeon).", "melt, quench and vibrations of the glass with PET-MAD, 6 runs (108 atoms): 1,566 to 6,342 s each on 4 vCPUs (AMD EPYC, Intel Xeon).", "r²SCAN relaxation of the glass in our DFT code, 6 runs (108 atoms): 240 to 844 s each on 16 vCPUs (AMD EPYC, Intel Xeon).", "levels of the glass in our DFT code, once with HSE06 and twice with dielectric-dependent PBE0, 6 runs (108 atoms): 323 to 597 s each on 16 vCPUs (AMD EPYC, Intel Xeon).", "melt and quench of the film with PET-MAD, 16 runs (132 atoms): 2,001 to 2,601 s each on 4 vCPUs (AMD EPYC).", "relaxation of the sheet on the film with PET-MAD and D3, 16 runs (168 atoms): 428 to 1,498 s each on 4 vCPUs (AMD EPYC).", "r²SCAN+rVV10 relaxation of the stack in our DFT code, 16 runs (168 atoms): 64 to 154 s each on 16 vCPUs (AMD EPYC, Intel Xeon)."]}